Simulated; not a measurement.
{"formula": "C12H16N2O4", "space_group": "P2_1/c", "property": "Bader charges", "method": {"name": "r²SCAN+rVV10, with Bader's analysis of the density", "program": "our DFT code", "known_error": "In our tests on over 100 crystals, our DFT code's and VASP's mean charges of an element differed by 0.01 e in the median, and by about 0.3 e at most, in perchlorates, where our DFT code's match a calculation with all the electrons."}, "notes": ["Sites are numbered by element in the order of the structure's list, and are given only where an element's atoms differ by 0.05 e or more.", "A Bader charge is not an oxidation state: in a salt it's usually smaller, and in an alloy it also counts how the atoms share the space.", "Our own script averages the atoms' charges, and gives any maximum of the density on a bond between two like atoms of a non-metal or metalloid to those atoms.", "The remaining notes are on the crystal's structure and ground state.", "In a crystal of molecules, the gap in r²SCAN+rVV10 was typically 35 to 45% narrower than by G₀W₀ in our tests."], "values": {"mean_charges_e": {"C": 0.38, "H": 0.19, "O": -1.23, "N": -1.32}, "charges_of_unlike_sites_e": {"C1": -0.02, "C2": -0.04, "C3": -0.04, "C4": 0.51, "C5": 1.51, "C6": 0.35, "H1": 0.09, "H2": 0.03, "H3": 0.09, "H4": 0.04, "H5": 0.05, "H6": 0.63, "H7": 0.5, "H8": 0.06, "O1": -1.26, "O2": -1.19}, "mean_basin_volumes_Å3": {"C": 8.9, "H": 5.1, "O": 15.9, "N": 13.6}}, "structure": {"cell": {"a": 4.933, "b": 13.404, "c": 8.59, "beta": 100.14}, "sites": [["C", "4e", 0.0326, 0.0996, 0.0419], ["C", "4e", 0.1103, 0.537, 0.3729], ["C", "4e", 0.1443, 0.0635, 0.9143], ["C", "4e", 0.2791, 0.6211, 0.9826], ["C", "4e", 0.2907, 0.1365, 0.8275], ["C", "4e", 0.3873, 0.6713, 0.8479], ["H", "4e", 0.0613, 0.1774, 0.0746], ["H", "4e", 0.1303, 0.6712, 0.024], ["H", "4e", 0.1943, 0.5672, 0.2744], ["H", "4e", 0.1728, 0.5517, 0.9428], ["H", "4e", 0.2153, 0.7012, 0.7624], ["H", "4e", 0.4093, 0.1573, 0.355], ["H", "4e", 0.4769, 0.0278, 0.7124], ["H", "4e", 0.4817, 0.2341, 0.6063], ["O", "4e", 0.2574, 0.2275, 0.8474], ["O", "4e", 0.4954, 0.5951, 0.1089], ["N", "4e", 0.4533, 0.1024, 0.7307]], "relaxed_in": "r²SCAN+rVV10", "starting_structure": "a measured one from the Crystallography Open Database"}, "ground_state": {"method": "r²SCAN+rVV10", "program": "our DFT code", "energy_above_hull_meV_per_atom": 152, "magnetic_order": "none"}, "notes_on_the_results": {"notes": ["The remaining notes are on the crystal's structure and ground state.", "Its volume ends 5% smaller than in the measured structure from which it began. The calculation leaves out thermal and zero-point expansion."]}, "run_times": {"this_property": ["Our DFT code, r²SCAN+rVV10 single point with Bader charges (68 atoms, 80 k-points): 39 s on 16 vCPUs (Intel Xeon)."]}}